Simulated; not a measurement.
{"formula": "CdIn2O4", "space_group": "Fd-3m", "property": "relaxed structure and ground state", "method": {"name": "revPBE+D3", "program": "dft", "in_general": "The crystal is relaxed with density functional theory in a plane-wave PAW code, using revPBE+D3, with spin. That is revPBE, a GGA functional, with the D3(BJ) correction for dispersion forces. DFT starts from a learned potential's guess (PET-MAD or PET-OMat) where that lies near the starting structure, and from the starting structure too where the guess goes far. A few collinear magnetic orders are tried wherever a moment survives, and the relaxation keeps the starting symmetry unless such an order lowers it. All this is at 0 K, for perfectly ordered crystals, without zero-point energy, spin–orbit coupling or a Hubbard U.", "caveats": ["It is calculated as a normal spinel, with all the Cd on the tetrahedral sites. Real samples can be partly inverted."]}, "values": {"volume_Å3_per_atom": 14.2, "density_g_per_cm3": 6.78, "formation_energy_eV_per_atom": -1.425, "band_gap_eV": 1.07, "least_direct_gap_eV": 1.13, "magnetic_order": "none"}, "structure": {"origin_choice": 2, "cell": {"a": 9.264}, "sites": [["Cd", "8a", 0.125, 0.125, 0.125], ["In", "16d", 0.5, 0.5, 0.5], ["O", "32e", 0.2627, 0.2627, 0.2627]], "relaxed_in": "revPBE+D3", "starting_structure": "a measured one from the Crystallography Open Database", "before_relaxation": {"space_group": "Fd-3m", "origin_choice": 2, "cell": {"a": 9.166}, "sites": [["Cd", "8a", 0.125, 0.125, 0.125], ["In", "16d", 0.5, 0.5, 0.5], ["O", "32e", 0.26, 0.26, 0.26]]}}, "measured": ["Measured at an unlisted temperature: a = 9.166 Å (Zeitschrift für Kristallographie 140, 410, 1974; COD 8104161). The relaxed volume is 3.2% larger. In the measured cell, the relaxed fractional coordinates put every atom within 0.05 Å of its measured place."], "notes_on_the_results": {"notes": ["Relaxed CdIn₂O₄: space group Fd-3m, 14 atoms in the primitive cell, 14.20 Å³ per atom, 6.78 g/cm³", "Neighbours: Cd has 4 O at 2.21 Å [CdO₄ tetrahedron]. In has 6 O at 2.20 Å [InO₆ octahedron, angles 84 to 96°]. O has 3 In at 2.20 Å and 1 Cd at 2.21 Å. The shortest In–In distance is 3.28 Å and Cd–In 3.84 Å.", "Formation energy: −1.425 eV per atom, from hcp Cd (space group P6_3/mmc), fcc In (space group Fm-3m, not its usual form) and O₂ molecules.", "Magnetism: no moments survive from a start with parallel spins.", "Band gap (revPBE+D3): 1.07 eV, indirect, from L to Γ. The least direct gap is 1.13 eV, at Γ."]}, "run_times": {"this_calculation": ["revPBE+D3 single point, 2 runs (14 atoms): 5 s (6×6×6 k-mesh) and 10 s (4×4×4 k-mesh, spin-polarised) on 4 vCPUs.", "revPBE+D3 relaxation (14 atoms, 4×4×4 k-mesh, 5 steps): 6 s on 4 vCPUs (AMD EPYC).", "revPBE+D3 single point with band energies, 2 runs (14 atoms, 4×4×4 k-mesh): 7 s (bands at 16 k-points) and 11 s (bands at 32 k-points) on 4 vCPUs (Intel Xeon).", "s-dftd3, D3 dispersion energies at several volumes (14 atoms): 1 s on 4 vCPUs (Intel Xeon).", "Together these used 2.7 vCPU-minutes."]}}